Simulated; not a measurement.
{"formula": "CuVO3", "space_group": "R-3", "property": "point defect", "of": {"defect": "interstitial O"}, "method": {"name": "r²SCAN supercell at one k-point, searched from several starting structures in PBEsol, corrected for its size, and set against HSE06's band edges", "program": "VASP 6.6.1, with our DFT code for the band edges and the permittivity, and pydefect 0.10.1 for the correction", "known_error": "This sort of defect wasn't checked systematically, but donors' levels deeper than 0.1 eV were 0.4 eV from measured ones on average, and anion vacancies' 0.6 eV; formation energies were 0.5 eV off for Schottky and Frenkel pairs, nearly all in halides, and a like calculation of neutral oxygen vacancies was 0.8 eV off."}, "notes": ["Charges from 0 to −2 were calculated, in a supercell of 80 atoms whose images lie 9.9 Å apart. There, at one mean-value k-point, away from Γ, VASP relaxed eleven defect structures with PBEsol, and then, with r²SCAN, the best at each charge that the defect held. A relaxation stops, often at its first step in the second functional, once it is predicted to gain under 4 meV more in the first or 8 meV in the second, and that gain is counted. One that runs out of steps may have up to 50 meV left. The size correction (after Kumagai and Oba) uses a static permittivity of 17 to 46 by axis.", "O₂ is taken as no richer than at 1000 K and 1 bar, and all else is at 0 K.", "Only its likeliest places were calculated, so a lower one may have been missed. Only the nearest neighbours are listed, so longer bonds may be left out.", "The remaining notes are on the crystal's structure and ground state.", "r²SCAN puts Cu's and Ag's filled d levels too high, so such a compound's gap is typically 0.8 to 1.5 eV too narrow, and can close."], "caution": "Some of these results are doubtful; see the notes after them.", "values": {"host_band_gap_eV": 1.45, "stable_charges": null, "transition_levels": [{"charges": "0/-2", "above_valence_band_eV": 0.62, "below_conduction_band_eV": 0.84}], "formation_energy_with_fermi_level_at_valence_band_top_eV": {"0": 3.64, "-2": 4.87}, "formation_energy_with_fermi_level_in_mid_gap_eV": 3.42, "growth_for_these_energies": {"favours_the_defect": "most", "chemical_potentials_from_elements_at_0_K_eV": {"O": -1.6}, "in_equilibrium_with": ["solid Cu₂V₂O₇ from the Materials Project"]}, "opposite_growth": {"chemical_potentials_from_elements_at_0_K_eV": {"O": -1.66}, "in_equilibrium_with": ["elemental Cu", "solid V₆O₁₃ from the Materials Project"], "adds_to_formation_energy_eV": 0.06}}, "structure": {"cell": {"a": 4.929, "c": 14.059}, "sites": [["Cu", "6c", 0, 0, 0.1415], ["V", "6c", 0, 0, 0.3552], ["O", "18f", 0.0078, 0.37, 0.9237]], "relaxed_in": "r²SCAN", "starting_structure": "a calculated one from the Materials Project"}, "ground_state": {"method": "r²SCAN", "program": "our DFT code", "energy_above_hull_meV_per_atom": 0, "magnetic_order": "none"}, "notes_on_the_results": {"notes": ["Aligned by the mean electrostatic potential, HSE06's valence-band top lies 0.66 eV below r²SCAN's, and its conduction-band bottom 0.09 eV above r²SCAN's, whose gap is 0.71 eV with the supercell's settings. Unless it is said below, a deep level stays put while those edges move, so its depth changes by that edge's shift.", "The level (0/−2) is where those two charges cross, but the charge −1 may be stable between them, since no state was found that holds its hole, but with a calculated band mass of 3.3 free-electron masses that would be bound too tightly for a hydrogen-like model. The charge of 0 may not be stable at all, since the state at a charge of −1 may lie lower.", "At a charge of −2, it has 2 V at 1.77 Å. At a charge of 0, it has 1 O at 1.45 Å.", "From its element at 0 K, whatever else that would form, it costs 1.60 eV less.", "No run was made at a positive charge, since the search stops where PBEsol shows no level of the defect's own for more holes, so such a state isn't ruled out.", "These further numbers aren't settled. By r²SCAN's own states, at 0, −1 and −2, (−1/−2) lies 0.03 eV inside the valence band. A carrier in a wide orbital is counted from its band edge there, and moves with it from r²SCAN to HSE06. The energy of so spread an electron depends on the cell. At its one k-point, the perfect crystal's lowest empty level lies 0.01 eV above the conduction-band bottom.", "A separate search, for the crystal's doping limits, found this defect lower, with a formation energy at the valence-band top of 6.05 eV at a charge of −3. So which charges are stable isn't settled, nor is any level or energy that this undercuts.", "These numbers aren't settled, and are only for information. The charges that came out stable are 0 and −2."]}, "run_times": {"this_property": ["Our DFT code, r²SCAN single point (10 atoms, 98 k-points): 5 s on 4 vCPUs (AMD EPYC).", "Our DFT code, HSE06 single point with band energies (10 atoms, 196 k-points, bands at 6 k-points): 85 s on 16 vCPUs (AMD EPYC).", "Our DFT code, r²SCAN single point with band energies (10 atoms, 200 k-points, bands at 4 k-points): 5 s on 4 vCPUs (AMD EPYC).", "Our DFT code, r²SCAN DFPT Γ-point phonons, permittivity and Born charges with their ground state (10 atoms, 432 k-points, further k-points of its own for the field's response): 3.4 min on 4 vCPUs (Intel Xeon Platinum 8259CL).", "pydefect, finite-size charge corrections, 8 runs: 2 to 3 s each on 4 vCPUs (AMD EPYC), summing to 21 s.", "Its runs, timed or not, include those on the perfect crystal, and any on an element, but not those behind its hull of competing phases."]}}